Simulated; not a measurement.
{"formula": "Mg3Pd2Ga4", "space_group": "C2/m", "property": "optical response and colour of a metal", "method": {"name": "r²SCAN", "program": "dft", "known_error": "In our tests on 21 metals, its reflectance near 633 nm missed the measured one by 4 percentage points in the median, but by 19 to 28 in copper, TiN and AuAl₂, and in an earlier test by 38 in VN."}, "notes": ["The spectrum is that of independent particles, without local fields or spin–orbit coupling. The free electrons' damping isn't calculated, but taken as 0.1 eV. The transitions between bands are smeared by 0.1 eV, and their lifetimes, which would smooth peaks and dips, are left out.", "A reflectance is a flat surface's at normal incidence, and the colour is that of its mirror reflection in daylight. They and ε are means over polarisations. The film is free-standing and has that mean ε, and the sunlight is AM1.5G. The sphere is far smaller than the wavelength, and a value for a range is a mean over photon energy. The dip is the lowest clear local minimum from 390 to 750 nm, and its place is only rough.", "The lowest plasmon is taken as the first energy at which ε₁ rises through zero with an ε₂ under 2, or under 5 if that zero is sharp. The strongest peak of energy loss can lie far higher. Over 8 eV ε₁ often grazes zero, so the plasmon can be many eV wide, and another zero could have counted. Its energy hasn't been tested against measurement."], "values": {"unscreened_plasma_energy_of_free_electrons_eV": 5.85, "least_unscreened_plasma_energy_over_polarisations_eV": 5.29, "polarisation_of_plasmon_and_onset": "in the direction in which the crystal conducts best", "lowest_plasmon_eV": 13.97, "interband_onset_eV": null, "reflectance_percent": {"450 nm": 68, "550 nm": 65, "633 nm": 64, "650 nm": 64}, "permittivity_at_633_nm": {"ε1": -8.4, "ε2": 24}, "dip_in_reflectance": {"wavelength_nm": 600, "reflectance_percent": 63}, "interband_ε2": {"0.5 eV": 80, "0.75 eV": 54, "1 eV": 39, "1.25 eV": 35, "1.5 eV": 26, "2 eV": 24, "3 eV": 12, "5 eV": 4.9}, "plasmonic_quality_−ε1/ε2_at_633_nm": 0.34, "colour_CIELAB": {"L*": 84, "a*": 0, "b*": -2, "C*": 2}, "sunlight_absorbed_by_an_opaque_piece_percent": 30, "daylight_through_a_10_nm_film_percent": 17, "width_of_hyperbolic_range_eV": 0.0, "absorption_of_a_small_sphere_in_water_um2_per_um3": {"400 to 700 nm": 12, "700 to 1350 nm": 4.0}, "mean_interband_ε2_from_800_to_2500_nm": 44}, "structure": {"cell": {"a": 9.833, "b": 4.344, "c": 8.178, "beta": 119.76}, "sites": [["Mg", "2a", 0, 0, 0], ["Mg", "4i", 0.3377, 0, 0.3285], ["Pd", "4i", 0.3894, 0, 0.7233], ["Ga", "4i", 0.0864, 0, 0.4176], ["Ga", "4i", 0.3086, 0, 0.9706]], "relaxed_in": "r²SCAN", "starting_structure": "a calculated one from the Alexandria database"}, "ground_state": {"method": "r²SCAN", "program": "dft", "energy_above_hull_meV_per_atom": 8, "magnetic_order": "none"}, "notes_on_the_results": {"notes": ["The free electrons' plasma energy is 5.85 eV (6.6 along b, 5.6 at 53° from a and 5.3 at 23° from c). The plasmon is given for light polarised in the direction in which the crystal conducts best. With the transitions between bands, the lowest plasmon lies at 13.97 eV, where that polarisation's ε₁ rises through zero and ε₂, with the free electrons' part, is 0.56.", "For light polarised in the direction in which the crystal conducts best, the ε₂ of the transitions between bands is already over 1 at 0.3 eV, the lowest energy that is looked at, so no onset is given. A clear window, in which it stays under 1 just above the plasmon, is looked for only where the plasmon lies under 5 eV.", "At 633 nm, depending on the polarisation, the reflectance runs from 60 to 67%, a contrast of 7 points.", "The absorption of a small sphere of it in water has no strong, clear peak between 0.5 and 5 eV, but rises to 108 μm² per μm³ by 5 eV. The sphere's plasmon needs ε₁ near −3.5 and a small ε₂."]}, "run_times": {"this_property": ["r²SCAN single point with independent-particle optics (9 atoms, 400 k-points, 200-point k-mesh for the optics, 117 bands, k·p interpolation between the k-points): 2.2 min on 4 vCPUs (AMD EPYC)."]}}